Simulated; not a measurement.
{"formula": "TiWTc", "space_group": "Cmcm", "property": "optical response and colour of a metal", "method": {"name": "r²SCAN", "program": "dft", "known_error": "In our tests on 21 metals, its reflectance near 633 nm missed the measured one by 4 percentage points in the median, but by 19 to 28 in copper, TiN and AuAl₂, and in an earlier test by 38 in VN."}, "notes": ["The spectrum is that of independent particles, without local fields or spin–orbit coupling. The free electrons' damping isn't calculated, but taken as 0.1 eV. The transitions between bands are smeared by 0.1 eV, and their lifetimes, which would smooth peaks and dips, are left out.", "A reflectance is a flat surface's at normal incidence, and the colour is that of its mirror reflection in daylight. They and ε are means over polarisations. The film is free-standing and has that mean ε, and the sunlight is AM1.5G. The sphere is far smaller than the wavelength, and a value for a range is a mean over photon energy.", "The lowest plasmon is taken as the first energy at which ε₁ rises through zero with an ε₂ under 2, or under 5 if that zero is sharp. The strongest peak of energy loss can lie far higher. Over 8 eV ε₁ often grazes zero, so the plasmon can be many eV wide, and another zero could have counted. Its energy hasn't been tested against measurement."], "values": {"unscreened_plasma_energy_of_free_electrons_eV": 5.62, "least_unscreened_plasma_energy_over_polarisations_eV": 4.25, "polarisation_of_plasmon_and_onset": "along c", "lowest_plasmon_eV": 11.1, "interband_onset_eV": null, "reflectance_percent": {"450 nm": 57, "550 nm": 57, "633 nm": 58, "650 nm": 57}, "permittivity_at_633_nm": {"ε1": 13, "ε2": 34}, "interband_ε2": {"0.5 eV": 31, "0.75 eV": 23, "1 eV": 25, "1.25 eV": 29, "1.5 eV": 27, "2 eV": 33, "3 eV": 29, "5 eV": 18}, "colour_CIELAB": {"L*": 80, "a*": 1, "b*": 0, "C*": 1}, "sunlight_absorbed_by_an_opaque_piece_percent": 41, "daylight_through_a_10_nm_film_percent": 13, "width_of_hyperbolic_range_eV": 0.0, "absorption_of_a_small_sphere_in_water_um2_per_um3": {"400 to 700 nm": 7.7, "700 to 1350 nm": 4.0}, "mean_interband_ε2_from_800_to_2500_nm": 26}, "structure": {"cell": {"a": 3.114, "b": 13.465, "c": 4.361}, "sites": [["Ti", "4c", 0, 0.0795, 0.25], ["W", "4c", 0, 0.7552, 0.25], ["Tc", "4c", 0, 0.4145, 0.25]], "relaxed_in": "r²SCAN", "starting_structure": "a calculated one from the Open Quantum Materials Database"}, "ground_state": {"method": "r²SCAN", "program": "dft", "energy_above_hull_meV_per_atom": 0, "magnetic_order": "none"}, "notes_on_the_results": {"notes": ["The free electrons' plasma energy is 5.62 eV (5.8 along a, 4.2 along b and 6.5 along c). The plasmon is given for light polarised along c, where the crystal conducts best. That polarisation's ε₁ first rises through zero at 1.08 eV, but with an ε₂ of 24 that is too damped to count as a plasmon. The lowest zero that is sharp, or has little loss, is the plasmon at 11.10 eV.", "Up to 8 eV, the mean ε₂ of the transitions between bands has a local peak of 33 at 2.0 eV. For light polarised along c, the ε₂ of the transitions between bands is already over 1 at 0.3 eV, the lowest energy that is looked at, so no onset is given. A clear window, in which it stays under 1 just above the plasmon, is looked for only where the plasmon lies under 5 eV.", "At 633 nm, depending on the polarisation, it reflects 58% along a, 60% along b and 56% along c, a contrast of 4 points.", "The absorption of a small sphere of it in water has no strong, clear peak between 0.5 and 5 eV, but rises to 27 μm² per μm³ by 5 eV. The sphere's plasmon needs ε₁ near −3.5 and a small ε₂.", "From 3.05 eV to 3.30 eV, ε₁ is negative for one polarisation and positive for another, and that is the widest of several such stretches. But to count as hyperbolic it has to be larger in size than ε₂ in both, and no such range is 0.05 eV wide. Within that stretch it comes nearest at 3.19 eV, where ε is −1.5 + 27i along a, 0.80 + 29i along b and 1.7 + 29i along c."]}, "run_times": {"this_property": ["r²SCAN single point with independent-particle optics (6 atoms, 750 k-points, 101 bands, k·p interpolation between the k-points): 2.4 min on 4 vCPUs (Intel Xeon)."]}}